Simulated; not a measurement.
{"step": "RuCp2* → Ru(cyclo[CCHCHCHCH])(Cp)* + H*", "covered_by": "C2H5*, 8 in the cell, or 5.0 a nm²", "abbreviations": {"Cp": "cyclopentadienyl, C5H5"}, "face": "RuAl(100)", "about": "Part of a network of reactions for the thermal atomic layer deposition of RuAl on itself. The slab was cut from the crystal at rev-vdW-DF2's lattice (a = 2.993 Å), and is 8.8 Å thick, with its lowest 57% of atoms held and Al outermost. In rev-vdW-DF2 it had the lowest surface energy of 8 endings of 5 low-index faces that aren't polar, each in its smallest cell, at chemical potentials midway between those of the film's equilibria with its two neighbouring solids. In rev-vdW-DF2's tests of this slab with Cl, CO and an adatom, a finer k-mesh than the energies' moved an energy of adsorption by up to 0.02 eV (0.9%), a wider cell (where the site was the same) by 0.02 eV (0.9%), and more held layers by 0.02 eV (1.2%), where the percentages are of those energies' mean size.", "method": "Plane-wave PAW DFT in our DFT code. rev-vdW-DF2 made the structures and vibrations, from starts that learned potentials proposed, and r²SCAN+rVV10, optB88-vdW and RPBE are single points on those structures. optB88-vdW is close kin to rev-vdW-DF2, so their agreement shows little. RPBE has no dispersion, so it binds large fragments too weakly, to the slab and to each other. A star marks what is adsorbed. Energies are electronic, with no zero-point energy unless they say so. PET-MAD ran with D3 dispersion. The slab is Al72Ru54, with its lowest 72 atoms held, in a cell of 1.61 nm² by 30 Å, with a dipole correction. Its k-mesh is 2×2 shifted for structures and 3×3 for energies, which are extrapolated from a Gaussian smearing of 0.2 eV. Each energy had a search for lower electronic states. rev-vdW-DF2's also tested for a magnet, and the other methods have spin only where it found one. In a bond or a structure the slab's atoms are marked (s) and the layer's (l), and z is from the slab's highest atom under the layer alone. Atoms count as bonded within 1.22 times the sum of their covalent radii plus 0.1 Å, and hollows of different stacking aren't told apart. Wavenumbers are with the slab held still, so by the reduced mass the stretch of a bond to one of its atoms is too low, by up to about half where that atom is much the lighter. The layer is held still too, so the stretch of a heavy atom's bond to one of its light atoms can be several times too low. The layer's copies are spectators, and whatever the equation names is added to them. Every structure has that same count, which stay whole on the slab but are arranged anew, and its energy is taken against the layer alone, as its own search arranged it, which needn't be the lowest way. What is added can squeeze the spectators into the rest of a small cell, which can cost more than on a wide face at this coverage. Only a metal atom that is added, bare or in a complex, may bond to spectators, and not if one of its ligands is their like. Any other bond to one counts as another species, and so as another step. Whether such a layer would form, or last at a process's temperature, isn't tested here. Each reactant and product is at its lowest found, in a cell of its own with the whole layer. But RuCp2* was sought by landing the free molecule, so a lower form may lie behind a barrier. A path may pass through such a form, and the values still count from the given one.", "the_layer_alone_in_rev-vdW-DF2": {"copies_by_their_bonds": {"C to 1 Al": 8}}, "search": "The learned potential PET-MAD began 18 scans and 40 guesses with the bonds half made, tried tops in 112 further arrangements of the spectators, and refined the lowest. DFT tried 3 of its lowest paths, and a lower one may exist. Moves between sites, of the spectators too, are taken to be faster than the step.", "known_errors": ["Against 15 barriers of small molecules on Ru, Rh, Ir and NiAl, derived from measurements (three are those of functionals that match molecular beams, one of them RPBE), the mean absolute error was 0.41 eV (46% of the mean size) in rev-vdW-DF2, 0.50 (55%) in r²SCAN+rVV10, 0.35 (39%) in optB88-vdW and 0.16 (18%) in RPBE. On average rev-vdW-DF2 put the 7 from the gas 0.56 eV (77%) too low, the 5 splittings on the surface 0.29 eV (31%) too low and the 3 recombinations 0.28 eV (22%) too high. In rev-vdW-DF2, 29 differences between them of over 0.2 eV (0.87 on average) were 58% off, and 86% had the right sign. So rev-vdW-DF2 missed our pass mark (0.2 eV and 25%, with differences under 50% off and 85% right in sign). RPBE met it. Trends between faces are barely tested. No measured case had a halogen, a precursor or a large ligand, or was on Mo or a silicide.", "In all 26 whole reactions that were checked against tabulated enthalpies (of metal halides, carbonyls and RuO₄), all four methods put the way from the gaseous precursor to the film too far uphill, by a mean 1.6 to 1.9 eV a molecule (47% to 57% of the mean size). Their spread doesn't show this error, and how it's shared among the steps is unknown.", "That check is of clean faces. Among spectators only two values were checked, water's binding among O on Ru and CO's barrier to burning among O on Rh (with 0.44 of a layer, against the measured 0.5), and the mean absolute error was 0.18 eV (20% of the mean size) in rev-vdW-DF2, 0.33 (37%) in r²SCAN+rVV10, 0.18 (21%) in optB88-vdW and 0.27 (30%) in RPBE. These are too few for a pass.", "A lower arrangement may exist. A fragment that is no step's reactant has seldom had such a start.", "Of 161 random states and tops on covered faces, a search twice as long from another seed found one lower by over 0.1 eV for 29 (18%), by 1.12 eV at most, and only a higher one for 25. It found one for 1 of the 2 that had none.", "In 14 random cases with no spin in the narrower cells, VASP's r²SCAN+rVV10 gave the saddles' heights over their two ends within 0.008 eV of this program's on average (1.0% of their mean size), and 0.04 eV at worst."], "outcome": "The top is a saddle that was converged on DFT's forces, with a negative curvature along its mode. DFT relaxations from its two sides gave the structures before and after it. Those could stop at 0.05 eV/Å, so either may be a shelf and no true minimum.", "top_above_the_reactants_eV": {"covered": {"rev-vdW-DF2": 2.05, "r²SCAN+rVV10": 1.97, "optB88-vdW": 2.11, "RPBE": 3.51, "range": "1.54 eV, 64% of their mean size (0.14 eV without RPBE)"}, "clean": {"rev-vdW-DF2": 0.97, "r²SCAN+rVV10": 1.03, "optB88-vdW": 0.99, "RPBE": 1.3}}, "top_above_the_free_molecule_eV": {"covered": {"rev-vdW-DF2": 1.6, "r²SCAN+rVV10": 1.46, "optB88-vdW": 1.48, "RPBE": 3.8, "range": "2.34 eV, 112% of their mean size (0.14 eV without RPBE)", "signs": "agree"}, "clean": {"rev-vdW-DF2": 0.43, "r²SCAN+rVV10": 0.44, "optB88-vdW": 0.36, "RPBE": 1.46}}, "rise_of_the_top_from_the_clean_face_eV": {"rev-vdW-DF2": 1.17, "r²SCAN+rVV10": 1.02, "optB88-vdW": 1.12, "RPBE": 2.34, "range": "1.32 eV, 93% of their mean size (0.15 eV without RPBE)", "signs": "agree"}, "rates": {"about": "By transition-state theory, at kT/h over the highest in free energy of the top and the two sides, with no tunnelling, diffusion or count of equivalent paths. Where two fragments meet, a constant is per site, and is to be multiplied by both coverages. The adsorbate's atoms vibrate harmonically on a rigid slab, with imaginary modes and those under 50 cm⁻¹ raised to that, which understates the entropy of what is loosely bound. They leave out the layer's own vibrations and the entropy of its arrangements. The products apart have no energy here, so no rise to them is counted.", "°C": [200, 300, 400], "forward": {"rev-vdW-DF2_zero_point_change_to_the_top_eV": -0.17, "rev-vdW-DF2_prefactor_over_the_top_at_300_°C_per_s": "6.5e+11", "log10_rate_constant_per_s": {"rev-vdW-DF2": [-8.3, -4.8, -2.3], "r²SCAN+rVV10": [-7.5, -4.1, -1.7], "optB88-vdW": [-8.9, -5.3, -2.7], "RPBE": [-23.9, -17.6, -13.2], "range": [16.4, 13.5, 11.5], "range_without_RPBE": [1.4, 1.2, 1.0]}}, "from_the_gas": {"about": "Of an ideal gas that is trapped at every collision, and then either leaves or takes this step, on 15 sites a nm². It assumes a free way to where the path begins, which may be a ready hole in the layer, so the real chance may be orders of magnitude lower.", "collisions_per_site_and_s_at_10_Pa": [5300.0, 4800.0, 4500.0], "log10_chance_per_collision_if_the_way_in_is_free": {"rev-vdW-DF2": [-20.4, -17.5, -15.4], "r²SCAN+rVV10": [-18.9, -16.2, -14.3], "optB88-vdW": [-19.2, -16.5, -14.5], "RPBE": [-43.8, -36.8, -31.9], "range": [24.9, 20.6, 17.6], "range_without_RPBE": [1.5, 1.3, 1.1]}}}, "in_rev-vdW-DF2": {"apart": {"RuCp2*": "it lies clear of the slab"}, "along_the_path": {"before": {"eV_against_the_top_on_the_structures_mesh": -1.42, "parting_C4–H5_Å": 1.1, "bonded": "no bond to the slab"}, "top": {"eV_against_the_top_on_the_structures_mesh": 0.0, "parting_C4–H5_Å": 1.52, "bonded": "C to 1 Al; H to 1 Al"}, "after": {"eV_against_the_top_on_the_structures_mesh": -1.49, "parting_C4–H5_Å": 2.69, "bonded": "C to 1 Al; H to 1 Ru"}}, "at_the_top": {"bonds_to_the_slab_Å": {"C4–Al(s)": [2.19], "H5–Al(s)": [1.79]}, "own_bonds_Å": {"Ru1–C2": 2.19, "Ru1–C4": 2.19, "C2–C4": 1.45, "Ru1–C6": 2.15, "C4–C6": 1.46, "Ru1–C8": 2.18, "C6–C8": 1.43, "Ru1–C10": 2.19, "C2–C10": 1.44, "C8–C10": 1.43, "Ru1–C12": 2.19, "Ru1–C14": 2.19, "C12–C14": 1.43, "Ru1–C16": 2.19, "C14–C16": 1.43, "Ru1–C18": 2.19, "C16–C18": 1.43, "Ru1–C20": 2.18, "C12–C20": 1.43, "C18–C20": 1.43}, "bader_charge_e": -0.55, "bader_charges_e": {"Ru1": 0.64, "C2": -0.2, "C4": -0.55, "C6": -0.15, "C8": -0.1, "C10": -0.1, "C12": -0.1, "C14": -0.1, "C16": -0.11, "C18": -0.1, "C20": -0.1}, "work_function_eV": {"the_layer_alone": 4.15, "with_it": 3.88}, "wavenumbers_cm-1": "1418i 41 56 72 84 85 103 155 181 193 341 383 393 405 447 452 561 575 586 590 733 784 796 797 801 809 817 824 825 828 843 869 878 885 981 989 993 1010 1034 1041 1043 1080 1101 1132 1239 1245 1310 1343 1346 1355 1375 1398 1399 1420 3078 3124 3130 3136 3142 3144 3149 3158 3181", "to_the_nearest_spectators_Å": ["H7–H(l) 2.02", "H3–H(l) 2.09", "H3–H(l) 2.10"], "structure_Å": "Ru1 0.00 0.00 3.92; C2 -1.38 0.67 2.37; H3 -1.48 1.74 2.15; C4 -0.39 -0.22 1.78; H5 0.14 0.68 0.69; C6 -0.57 -1.49 2.48; H7 -0.02 -2.40 2.28; C8 -1.63 -1.36 3.44; H9 -1.99 -2.15 4.10; C10 -2.12 -0.02 3.39; H11 -2.91 0.40 4.00; C12 0.25 0.76 5.96; H13 -0.58 1.03 6.61; C14 0.91 1.65 5.05; H15 0.68 2.69 4.89; C16 1.94 0.90 4.39; H17 2.62 1.29 3.63; C18 1.91 -0.44 4.89; H19 2.58 -1.25 4.58; C20 0.86 -0.53 5.86; H21 0.59 -1.41 6.42; Al(s) 0.17 -0.86 -0.23; H(l) 1.99 -2.38 2.51; H(l) -0.60 3.60 2.47; H(l) -3.07 3.08 2.38"}}, "notes": ["In RPBE the reactant lies above the free molecule at this structure, so barriers and rates from that state mean little there."], "run_times": ["a search for a fragment's layers with the learned potential PET-MAD (252 atoms): 12,454 s on 16 vCPUs (Intel Xeon).", "anneals by molecular dynamics, and relaxations with a learned potential, and not DFT (182 atoms): 106 s on one shared H100.", "relaxations with a learned potential, and not DFT (182 atoms): 1 s on one shared H100.", "rev-vdW-DF2 relaxation of a slab in our DFT code, 4 runs (182 atoms): 193 to 626 s each on 16 vCPUs (AMD EPYC, Intel Xeon).", "rev-vdW-DF2 single point on a slab in our DFT code, with a search for lower electronic states, 3 runs (182 atoms): 68 to 481 s each on 16 vCPUs (AMD EPYC, Intel Xeon).", "a search for a fragment's poses with the learned potential PET-MAD (147 atoms): 1,067 s on 16 vCPUs (AMD EPYC).", "a search for a step's saddles with the learned potential PET-MAD, 2 runs (147 to 203 atoms): 2,346 to 4,898 s each on 16 vCPUs (AMD EPYC, Intel Xeon).", "a search for a fragment's poses among spectators with the learned potential PET-MAD (203 atoms): 1,649 s on 16 vCPUs (Intel Xeon).", "rev-vdW-DF2 search for a saddle and its ends in our DFT code, with the learned potential PET-MAD choosing the steps (203 atoms): 2,643 s on 16 vCPUs (AMD EPYC).", "r²SCAN+rVV10 single point on a slab in our DFT code, with a search for lower electronic states (182 atoms): 599 s on 16 vCPUs (Intel Xeon).", "optB88-vdW single point on a slab in our DFT code, with a search for lower electronic states (182 atoms): 110 s on 16 vCPUs (AMD EPYC).", "RPBE single point on a slab in our DFT code, with a search for lower electronic states (182 atoms): 78 s on 16 vCPUs (AMD EPYC).", "rev-vdW-DF2 single point on a slab in our DFT code, with a search for lower electronic states (203 atoms): 390 s on 32 vCPUs (Intel Xeon).", "r²SCAN+rVV10 single point on a slab in our DFT code, with a search for lower electronic states (203 atoms): 479 s on 32 vCPUs (Intel Xeon).", "optB88-vdW single point on a slab in our DFT code, with a search for lower electronic states (203 atoms): 165 s on 32 vCPUs (Intel Xeon).", "RPBE single point on a slab in our DFT code, with a search for lower electronic states (203 atoms): 169 s on 32 vCPUs (Intel Xeon).", "rev-vdW-DF2 force constants of an adsorbate by finite differences in our DFT code, 4 runs (203 atoms): 1,037 to 2,224 s each on 16 vCPUs (AMD EPYC, Intel Xeon)."]}